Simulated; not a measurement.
{"formula": "Cd3O2", "space_group": "Cc", "property": "orbital make-up of the electronic states", "method": {"name": "r²SCAN, with Löwdin's projections of the states", "program": "our DFT code", "known_error": "In our tests on 61 crystals, our DFT code and VASP agreed within 0.05 eV on a centre and 1 point on a share nine times in ten, but another choice of orbitals often changes a share by 10 to 60% of itself, and typically moves a centre by 0.1 eV, or by 0.3 for an early metal's d and 0.7 for a metal's p."}, "notes": ["Our DFT code projects the states on free atoms' orbitals, made orthogonal by Löwdin's method, and our own script averages over energy, so counts and shares are approximate.", "A shell's centre is the mean energy of the middle 80% of its filled states, over all its element's atoms, and its marks are the means around their 10% and 90% points. Its count includes its share of the bonds, so a formally empty shell has one too.", "What a shell has below the lowest energy that is counted, as in the 2s bands of N, O and F, is left out, so its count can be short.", "In our tests against measurement (in arXiv:1505.05245 and arXiv:2007.11150), r²SCAN put the d states of Zn and Cd 1.6 to 3.2 eV too high.", "Energies are from the valence-band top, and states are counted down to −12 eV, or −17 for Cd 4d. A shell may have gaps between its marks, so its centre is a mean and needn't be a level. Weight in a distant band can pull a mark far out, and the centre too.", "The shares of the highest filled and the lowest empty state are means over any states that are degenerate with them. Those within 0.3 eV can differ, since a flatter band nearby can outweigh that state.", "The remaining notes are on the crystal's structure and ground state.", "The gap of an oxide of Zn, Cd, In or tetravalent Sn in r²SCAN is often half the real one."], "caution": "Some of these results are doubtful; see the notes after them.", "values": {"filled_shells": {"Cd 4d": {"electrons_per_atom": 9.9, "centre_eV": -8.02, "lower_mark_eV": -8.7, "upper_mark_eV": -7.1}, "O 2p": {"electrons_per_atom": 5.3, "centre_eV": -2.81, "lower_mark_eV": -6.3, "upper_mark_eV": -1.3}}, "shares_within_0.3_eV_of_the_valence_band_top_percent": {"O 2p": 32, "Cd 4d": 3, "the rest": 64}, "shares_within_0.3_eV_of_the_conduction_band_bottom_percent": {"O 2p": 16, "Cd 4d": 2, "the rest": 81}, "shares_of_the_highest_filled_state_percent": {"O 2p": 30, "Cd 4d": 3, "the rest": 67}, "shares_of_the_lowest_empty_state_percent": {"O 2p": 15, "Cd 4d": 3, "the rest": 82}}, "structure": {"cell": {"a": 5.826, "b": 10.12, "c": 5.962, "beta": 109.21}, "sites": [["Cd", "4a", 0.0011, 0.062, 0.0092], ["Cd", "4a", 0, 0.2221, 0.5], ["Cd", "4a", 0.4278, 0.082, 0.4991], ["O", "4a", 0.1052, 0.2499, 0.893], ["O", "4a", 0.1095, 0.414, 0.3937]], "relaxed_in": "r²SCAN", "starting_structure": "a calculated one from the Alexandria database"}, "ground_state": {"method": "r²SCAN", "program": "our DFT code", "energy_above_hull_meV_per_atom": 89, "magnetic_order": "none"}, "notes_on_the_results": {"notes": ["The rest of the states lies in shells that aren't named, such as most elements' outer s, or in no orbital, as between the atoms. At the valence-band top and conduction-band bottom it is so large that the named shells are a poor description. Most metals' empty p shells aren't projected on, so their neighbours' counts and shares take in part of that weight."]}, "run_times": {"this_property": ["Our DFT code, r²SCAN single point with density of states (10 atoms, 5×5×5 k-mesh, 1,440-point k-mesh for the density of states): 58 s on 16 vCPUs (Intel Xeon)."]}}